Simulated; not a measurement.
{"formula": "YSb", "space_group": "Fm-3m", "property": "relaxed structure and ground state", "method": {"name": "r²SCAN0", "program": "dft", "in_general": "The crystal is relaxed with density functional theory in a plane-wave PAW code, using r²SCAN0, a hybrid of r²SCAN with a quarter of exact exchange, with spin. DFT starts from a learned potential's guess (PET-MAD or PET-OMat) where that lies near the starting structure, and from the starting structure too where the guess goes far. A few collinear magnetic orders are tried wherever a moment survives, and the relaxation keeps the starting symmetry unless such an order lowers it. All this is at 0 K, for perfectly ordered crystals, without zero-point energy, spin–orbit coupling, a Hubbard U or long-range dispersion forces. Here r²SCAN relaxes each crystal first and searches its magnetic orders. r²SCAN0 then relaxes it again on a coarser k-mesh, and its energy is corrected to the usual mesh by the change that r²SCAN shows between the two. In HSE06, where we tested it, that leaves an error of about 2 meV per atom in an insulator, and up to 20 in a metal. Where both functionals give a crystal no moments and a gap of over 0.15 eV, and r²SCAN shows that the coarser mesh displaces its structure, that is corrected in the same way."}, "notes": ["r²SCAN0 began from r²SCAN's result, and ran on a coarser k-mesh. Its energy is corrected to the usual mesh by the change that r²SCAN shows between the two, which in a metal leaves it uncertain by 5 to 20 meV per atom."], "values": {"volume_Å3_per_atom": 29.8, "density_g_per_cm3": 5.87, "formation_energy_eV_per_atom": -1.524, "band_gap_eV": 0.0, "magnetic_order": "none"}, "structure": {"cell": {"a": 6.201}, "sites": [["Y", "4a", 0, 0, 0], ["Sb", "4b", 0.5, 0.5, 0.5]], "relaxed_in": "r²SCAN0", "starting_structure": "a measured one from the Crystallography Open Database", "before_relaxation": {"space_group": "Fm-3m", "cell": {"a": 6.164}, "sites": [["Y", "4a", 0, 0, 0], ["Sb", "4b", 0.5, 0.5, 0.5]]}}, "measured": ["Measured at an unlisted temperature: a = 6.164 Å (Schmidt and McMasters, Journal of the Less-Common Metals 21, 415, 1970; COD 1539216). The relaxed volume is 1.8% larger."], "notes_on_the_results": {"notes": ["Relaxed YSb: space group Fm-3m, 2 atoms in the primitive cell, 29.80 Å³ per atom, 5.87 g/cm³", "Neighbours: Y has 6 Sb at 3.10 Å [octahedron]. Sb has 6 Y at 3.10 Å [octahedron].", "Formation energy: −1.524 eV per atom, from hcp Y (space group P6_3/mmc, antiferromagnetic in the lowest state that our search found in r²SCAN0, unlike the real metal) and rhombohedral Sb (space group R-3m).", "Magnetism: no moments. No lower state with moments came from a search in r²SCAN.", "r²SCAN had relaxed the crystal to 29.92 Å³ per atom.", "Band gap (r²SCAN0): none, so it is a metal."]}, "run_times": {"this_calculation": ["r²SCAN single point, 6 runs (2 atoms): from 1 s (1,024 k-points, light settings) to 7 s (6×6×6 k-mesh, spin-polarised) on 4 vCPUs, summing to 18 s.", "r²SCAN relaxation, 2 runs (2 atoms): 8 s (15×15×15 k-mesh, 2 steps) and 17 s (12×12×12 k-mesh, 4 steps) on 4 vCPUs.", "r²SCAN0 relaxation (2 atoms, 9×9×9 k-mesh, 4 steps): 54 s on 16 vCPUs (AMD EPYC).", "Together these used 17 vCPU-minutes."]}}